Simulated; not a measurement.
{"series": "Ti in place of Ni at the interfaces of NiAl (CsCl type)", "what_changes": "the other material or the faces that meet", "about": "These values are gathered from the members' own records, and the series may have further members that aren't given here. A pair of members is compared in the methods that have both. The methods disagree on it if two put it in opposite orders, each by more than any stated margin, and it's otherwise too close to tell if one is within that margin. Signs are counted likewise. A percentage is null where the mean size is within the margin. Agreement between methods doesn't show that they're right.", "quantities": [{"quantity": "segregation energy, in eV: the guest's lowest form at the interface less its lowest in the bulk, so negative where it's bound", "methods_and_checks": [{"for": ["coincidence interface of NiAl(110) with two sheets of graphene"], "about": "r²SCAN+rVV10 relaxations, from a learned potential's search, with the other methods as single points on those structures, scaled to their own lattices. They're at 0 K, with one guest in a small periodic cell. A guest is kept to its named sort of site, in the bulk too, though it may prefer another. In our tests on 6 cases at interfaces, twice the area moved the lowest segregation energy by 0.04 eV on average (8% of the mean size, and at most 0.11 eV), and the change in the work of separation by 0.07 eV on average (8% of the mean size, and at most 0.18 eV). Harder searches on other potentials found a form over 0.05 eV lower, in the bulk or at the interface, in none of 20 random cases, and on the faces in 4 of 20. None of those tests had a compound wire or SiO2. Too few measurements could be compared to pass or fail our segregation energies at interfaces. Against the only one, a loosely measured enthalpy at Al's interface with Al₂O₃, r²SCAN bound the guest too weakly, by 57% of the measured size."}, {"for": ["coincidence interface of NiAl(110) with Si-terminated 3C-SiC(111)", "coincidence interface of NiAl(110) with Ru(0001)", "coincidence interface of NiAl(110) with bcc Ta(110)", "coincidence interface of NiAl(110) with N-terminated wurtzite AlN(000-1)", "coincidence interface of NiAl(110) with Ta-terminated WC-type TaN(0001)", "coincidence interface of NiAl(110) with O-terminated α-quartz SiO2(0001)"], "about": "r²SCAN relaxations, from a learned potential's search, with the other methods as single points on those structures, scaled to their own lattices. They're at 0 K, with one guest in a small periodic cell. A guest is kept to its named sort of site, in the bulk too, though it may prefer another. In our tests on 6 cases at interfaces, twice the area moved the lowest segregation energy by 0.04 eV on average (8% of the mean size, and at most 0.11 eV), and the change in the work of separation by 0.07 eV on average (8% of the mean size, and at most 0.18 eV). Harder searches on other potentials found a form over 0.05 eV lower, in the bulk or at the interface, in none of 20 random cases, and on the faces in 4 of 20. None of those tests had a compound wire or SiO2. Too few measurements could be compared to pass or fail our segregation energies at interfaces. Against the only one, a loosely measured enthalpy at Al's interface with Al₂O₃, r²SCAN bound the guest too weakly, by 57% of the measured size."}], "members": [{"member": "coincidence interface of NiAl(110) with two sheets of graphene", "note": "In RPBE+D4, at the interface, the program questioned a state or an energy (dispersion_reference_change).", "r²SCAN+rVV10": -1.55, "rev-vdW-DF2": -1.29, "RPBE+D4": -1.51}, {"member": "coincidence interface of NiAl(110) with Si-terminated 3C-SiC(111)", "r²SCAN": -2.39, "PBEsol": -2.34, "RPBE": -2.14}, {"member": "coincidence interface of NiAl(110) with Ru(0001)", "r²SCAN": -1.96, "PBEsol": -1.85, "RPBE": -1.73}, {"member": "coincidence interface of NiAl(110) with bcc Ta(110)", "r²SCAN": -0.89, "PBEsol": -0.98, "RPBE": -0.82}, {"member": "coincidence interface of NiAl(110) with N-terminated wurtzite AlN(000-1)", "note": "The clean interface already has Ni on a site of the crystal's Al (2.8 Å from the plane). Sites here are named by their atoms in the clean cell. So a guest or vacancy in such an atom's place is really on the other sublattice, and its binding includes that antisite's removal, while the other element in its place restores the crystal's order.", "r²SCAN": -2.09, "PBEsol": -2.0, "RPBE": -1.86}, {"member": "coincidence interface of NiAl(110) with Ta-terminated WC-type TaN(0001)", "r²SCAN": -1.11, "PBEsol": -1.06, "RPBE": -1.05}, {"member": "coincidence interface of NiAl(110) with O-terminated α-quartz SiO2(0001)", "note": "The clean interface already has Ni on sites of the crystal's Al (1.3 to 1.6 Å from the plane). Sites here are named by their atoms in the clean cell. So a guest or vacancy in such an atom's place is really on the other sublattice, and its binding includes that antisite's removal, while the other element in its place restores the crystal's order.", "r²SCAN": -2.99, "PBEsol": -2.84, "RPBE": -2.67}], "agreement": {"margin": 0.05, "all methods": {"on_each_member's_sign": {"agree": 7, "disagree": 0}, "on_each_pair's_order": {"agree": 15, "disagree": 0}}, "PBEsol against r²SCAN": {"on_each_member's_sign": {"agree": 6, "disagree": 0}, "on_each_pair's_order": {"agree": 15, "disagree": 0}, "mean_difference": 0.06, "mean_absolute_difference_as_percent_of_the_mean_size": 4.7, "mean_absolute_difference_in_changes_between_members_as_percent_of_their_mean_size": 9.8}, "RPBE against r²SCAN": {"on_each_member's_sign": {"agree": 6, "disagree": 0}, "on_each_pair's_order": {"agree": 15, "disagree": 0}, "mean_difference": 0.193, "mean_absolute_difference_as_percent_of_the_mean_size": 10.1, "mean_absolute_difference_in_changes_between_members_as_percent_of_their_mean_size": 12.7}}}, {"quantity": "change in the ideal work of separation, in eV for each guest, when the interface is parted into two free faces, with the guest on the face of the wire", "methods_and_checks": [{"for": ["coincidence interface of NiAl(110) with two sheets of graphene"], "about": "r²SCAN+rVV10 relaxations, from a learned potential's search, with the other methods as single points on those structures, scaled to their own lattices. They're at 0 K, with one guest in a small periodic cell. A guest is kept to its named sort of site, in the bulk too, though it may prefer another. In our tests on 6 cases at interfaces, twice the area moved the lowest segregation energy by 0.04 eV on average (8% of the mean size, and at most 0.11 eV), and the change in the work of separation by 0.07 eV on average (8% of the mean size, and at most 0.18 eV). Harder searches on other potentials found a form over 0.05 eV lower, in the bulk or at the interface, in none of 20 random cases, and on the faces in 4 of 20. None of those tests had a compound wire or SiO2. This sort missed its lab check, of the sign of a guest's effect on adhesion. With the guest in the lowest form that counted on either face, r²SCAN (in some cases r²SCAN+rVV10) had the right sign in 12 of 13 cases where it lowers a measured adhesion, and in 6 of 11 where it raises one (3 of 11 before we found values on oxides' faces unsound, and stopped counting them). With the guest kept on the wire's face those were 9 of 13 and 9 of 11. Most of the measurements are loose, and a bare face can be far more reactive than a real one."}, {"for": ["coincidence interface of NiAl(110) with Si-terminated 3C-SiC(111)", "coincidence interface of NiAl(110) with Ru(0001)", "coincidence interface of NiAl(110) with bcc Ta(110)", "coincidence interface of NiAl(110) with N-terminated wurtzite AlN(000-1)", "coincidence interface of NiAl(110) with Ta-terminated WC-type TaN(0001)", "coincidence interface of NiAl(110) with O-terminated α-quartz SiO2(0001)"], "about": "r²SCAN relaxations, from a learned potential's search, with the other methods as single points on those structures, scaled to their own lattices. They're at 0 K, with one guest in a small periodic cell. A guest is kept to its named sort of site, in the bulk too, though it may prefer another. In our tests on 6 cases at interfaces, twice the area moved the lowest segregation energy by 0.04 eV on average (8% of the mean size, and at most 0.11 eV), and the change in the work of separation by 0.07 eV on average (8% of the mean size, and at most 0.18 eV). Harder searches on other potentials found a form over 0.05 eV lower, in the bulk or at the interface, in none of 20 random cases, and on the faces in 4 of 20. None of those tests had a compound wire or SiO2. This sort missed its lab check, of the sign of a guest's effect on adhesion. With the guest in the lowest form that counted on either face, r²SCAN (in some cases r²SCAN+rVV10) had the right sign in 12 of 13 cases where it lowers a measured adhesion, and in 6 of 11 where it raises one (3 of 11 before we found values on oxides' faces unsound, and stopped counting them). With the guest kept on the wire's face those were 9 of 13 and 9 of 11. Most of the measurements are loose, and a bare face can be far more reactive than a real one."}], "members": [{"member": "coincidence interface of NiAl(110) with two sheets of graphene", "note": "In RPBE+D4, at the interface, the program questioned a state or an energy (dispersion_reference_change).", "r²SCAN+rVV10": 0.53, "rev-vdW-DF2": 0.55, "RPBE+D4": 0.39}, {"member": "coincidence interface of NiAl(110) with Si-terminated 3C-SiC(111)", "note": "In r²SCAN, PBEsol and RPBE, on the faces, the cell without the guest is magnetic, and the guest can change its moments. ", "r²SCAN": 1.4, "PBEsol": 1.51, "RPBE": 1.39}, {"member": "coincidence interface of NiAl(110) with Ru(0001)", "note": "The clean NiAl parts more easily within itself, so this isn't where the joint would break, and its own atoms may also gain by staying on the other face.", "r²SCAN": 0.96, "PBEsol": 1.0, "RPBE": 0.96}, {"member": "coincidence interface of NiAl(110) with bcc Ta(110)", "note": "The clean NiAl parts more easily within itself, so this isn't where the joint would break, and its own atoms may also gain by staying on the other face.", "r²SCAN": -0.06, "PBEsol": 0.18, "RPBE": 0.1}, {"member": "coincidence interface of NiAl(110) with N-terminated wurtzite AlN(000-1)", "note": "In r²SCAN, PBEsol and RPBE, on the faces, the cell without the guest is magnetic, and the guest can change its moments. The clean NiAl parts more easily within itself, so this isn't where the joint would break, and its own atoms may also gain by staying on the other face. The clean interface already has Ni on a site of the crystal's Al (2.8 Å from the plane). Sites here are named by their atoms in the clean cell. So a guest or vacancy in such an atom's place is really on the other sublattice, and its binding includes that antisite's removal, while the other element in its place restores the crystal's order.", "r²SCAN": -0.6, "PBEsol": -0.53, "RPBE": -0.46}, {"member": "coincidence interface of NiAl(110) with Ta-terminated WC-type TaN(0001)", "note": "In r²SCAN, on the faces, the cell without the guest is magnetic, which may be an artefact. The clean NiAl parts more easily within itself, so this isn't where the joint would break, and its own atoms may also gain by staying on the other face.", "r²SCAN": 0.12, "PBEsol": 0.24, "RPBE": 0.3}, {"member": "coincidence interface of NiAl(110) with O-terminated α-quartz SiO2(0001)", "note": "In r²SCAN, PBEsol and RPBE, on the faces, the cell without the guest is magnetic, and the guest can change its moments. The clean NiAl parts more easily within itself, so this isn't where the joint would break, and its own atoms may also gain by staying on the other face. So its faces are metastable, and the value of a guest that disturbs them is unsure by up to about 1.0 eV. The bare oxygen-rich face is far more reactive than a real one, and the lowest way of pairing its oxygens wasn't searched for. The clean interface already has Ni on sites of the crystal's Al (1.3 to 1.6 Å from the plane). Sites here are named by their atoms in the clean cell. So a guest or vacancy in such an atom's place is really on the other sublattice, and its binding includes that antisite's removal, while the other element in its place restores the crystal's order.", "r²SCAN": 0.13, "PBEsol": 0.17, "RPBE": 0.29}], "agreement": {"margin": 0.05, "all methods": {"on_each_member's_sign": {"agree": 6, "disagree": 1}, "on_each_pair's_order": {"agree": 13, "disagree": 0, "too_close_to_tell": 2}}, "PBEsol against r²SCAN": {"on_each_member's_sign": {"agree": 5, "disagree": 1}, "on_each_pair's_order": {"agree": 13, "disagree": 0, "too_close_to_tell": 2}, "mean_difference": 0.103, "mean_absolute_difference_as_percent_of_the_mean_size": 19.0, "mean_absolute_difference_in_changes_between_members_as_percent_of_their_mean_size": 9.8}, "RPBE against r²SCAN": {"on_each_member's_sign": {"agree": 5, "disagree": 1}, "on_each_pair's_order": {"agree": 14, "disagree": 0, "too_close_to_tell": 1}, "mean_difference": 0.105, "mean_absolute_difference_as_percent_of_the_mean_size": 19.9, "mean_absolute_difference_in_changes_between_members_as_percent_of_their_mean_size": 11.1}}}, {"quantity": "change in the ideal work of separation, in eV for each guest, when the interface is parted into two free faces, with the guest on the face of the other material", "methods_and_checks": [{"for": ["coincidence interface of NiAl(110) with two sheets of graphene"], "about": "r²SCAN+rVV10 relaxations, from a learned potential's search, with the other methods as single points on those structures, scaled to their own lattices. They're at 0 K, with one guest in a small periodic cell. A guest is kept to its named sort of site, in the bulk too, though it may prefer another. In our tests on 6 cases at interfaces, twice the area moved the lowest segregation energy by 0.04 eV on average (8% of the mean size, and at most 0.11 eV), and the change in the work of separation by 0.07 eV on average (8% of the mean size, and at most 0.18 eV). Harder searches on other potentials found a form over 0.05 eV lower, in the bulk or at the interface, in none of 20 random cases, and on the faces in 4 of 20. None of those tests had a compound wire or SiO2. This sort missed its lab check, of the sign of a guest's effect on adhesion. With the guest in the lowest form that counted on either face, r²SCAN (in some cases r²SCAN+rVV10) had the right sign in 12 of 13 cases where it lowers a measured adhesion, and in 6 of 11 where it raises one (3 of 11 before we found values on oxides' faces unsound, and stopped counting them). With the guest kept on the wire's face those were 9 of 13 and 9 of 11. Most of the measurements are loose, and a bare face can be far more reactive than a real one."}, {"for": ["coincidence interface of NiAl(110) with Si-terminated 3C-SiC(111)", "coincidence interface of NiAl(110) with Ru(0001)", "coincidence interface of NiAl(110) with bcc Ta(110)", "coincidence interface of NiAl(110) with Ta-terminated WC-type TaN(0001)"], "about": "r²SCAN relaxations, from a learned potential's search, with the other methods as single points on those structures, scaled to their own lattices. They're at 0 K, with one guest in a small periodic cell. A guest is kept to its named sort of site, in the bulk too, though it may prefer another. In our tests on 6 cases at interfaces, twice the area moved the lowest segregation energy by 0.04 eV on average (8% of the mean size, and at most 0.11 eV), and the change in the work of separation by 0.07 eV on average (8% of the mean size, and at most 0.18 eV). Harder searches on other potentials found a form over 0.05 eV lower, in the bulk or at the interface, in none of 20 random cases, and on the faces in 4 of 20. None of those tests had a compound wire or SiO2. This sort missed its lab check, of the sign of a guest's effect on adhesion. With the guest in the lowest form that counted on either face, r²SCAN (in some cases r²SCAN+rVV10) had the right sign in 12 of 13 cases where it lowers a measured adhesion, and in 6 of 11 where it raises one (3 of 11 before we found values on oxides' faces unsound, and stopped counting them). With the guest kept on the wire's face those were 9 of 13 and 9 of 11. Most of the measurements are loose, and a bare face can be far more reactive than a real one."}], "members": [{"member": "coincidence interface of NiAl(110) with two sheets of graphene", "note": "In RPBE+D4, at the interface, the program questioned a state or an energy (dispersion_reference_change).", "r²SCAN+rVV10": 4.08, "rev-vdW-DF2": 4.08, "RPBE+D4": 4.48}, {"member": "coincidence interface of NiAl(110) with Si-terminated 3C-SiC(111)", "note": "In r²SCAN, PBEsol and RPBE, on the faces, the cell without the guest is magnetic, and the guest can change its moments. ", "r²SCAN": 1.28, "PBEsol": 1.23, "RPBE": 1.19}, {"member": "coincidence interface of NiAl(110) with Ru(0001)", "note": "The clean NiAl parts more easily within itself, so this isn't where the joint would break, and its own atoms may also gain by staying on the other face.", "r²SCAN": 0.43, "PBEsol": 0.37, "RPBE": 0.51}, {"member": "coincidence interface of NiAl(110) with bcc Ta(110)", "note": "The clean NiAl parts more easily within itself, so this isn't where the joint would break, and its own atoms may also gain by staying on the other face.", "r²SCAN": 0.5, "PBEsol": 0.91, "RPBE": 0.74}, {"member": "coincidence interface of NiAl(110) with Ta-terminated WC-type TaN(0001)", "note": "In r²SCAN, on the faces, the cell without the guest is magnetic, which may be an artefact. The clean NiAl parts more easily within itself, so this isn't where the joint would break, and its own atoms may also gain by staying on the other face.", "r²SCAN": -0.15, "PBEsol": 0.38, "RPBE": 0.25}], "agreement": {"margin": 0.05, "all methods": {"on_each_member's_sign": {"agree": 4, "disagree": 1}, "on_each_pair's_order": {"agree": 5, "disagree": 0, "too_close_to_tell": 1}}, "PBEsol against r²SCAN": {"on_each_member's_sign": {"agree": 3, "disagree": 1}, "on_each_pair's_order": {"agree": 5, "disagree": 0, "too_close_to_tell": 1}, "mean_difference": 0.208, "mean_absolute_difference_as_percent_of_the_mean_size": 44.5, "mean_absolute_difference_in_changes_between_members_as_percent_of_their_mean_size": 51.1}, "RPBE against r²SCAN": {"on_each_member's_sign": {"agree": 3, "disagree": 1}, "on_each_pair's_order": {"agree": 6, "disagree": 0}, "mean_difference": 0.157, "mean_absolute_difference_as_percent_of_the_mean_size": 34.3, "mean_absolute_difference_in_changes_between_members_as_percent_of_their_mean_size": 37.4}}}]}